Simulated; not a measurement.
{"formula": "La8InGa2", "space_group": "C2/m", "property": "optical response and colour of a metal", "method": {"name": "r²SCAN", "program": "dft", "known_error": "In our tests on 21 metals, its reflectance near 633 nm missed the measured one by 4 percentage points in the median, but by 19 to 28 in copper, TiN and AuAl₂, and in an earlier test by 38 in VN."}, "notes": ["The spectrum is that of independent particles, without local fields or spin–orbit coupling. The free electrons' damping isn't calculated, but taken as 0.1 eV. The transitions between bands are smeared by 0.1 eV, and their lifetimes, which would smooth peaks and dips, are left out.", "A reflectance is a flat surface's at normal incidence, and the colour is that of its mirror reflection in daylight. They and ε are means over polarisations. The film is free-standing and has that mean ε, and the sunlight is AM1.5G. The sphere is far smaller than the wavelength, and a value for a range is a mean over photon energy.", "r²SCAN misplaces the f levels of La, so the transitions from or to them are unreliable.", "The lowest plasmon is taken as the first energy at which ε₁ rises through zero with an ε₂ under 2, or under 5 if that zero is sharp. The strongest peak of energy loss can lie far higher. Over 8 eV ε₁ often grazes zero, so the plasmon can be many eV wide, and another zero could have counted. Its energy hasn't been tested against measurement."], "structure": {"cell": {"a": 8.979, "b": 14.671, "c": 5.855, "beta": 111.88}, "sites": [["La", "4g", 0, 0.2354, 0], ["La", "4i", 0.4103, 0, 0.2038], ["La", "8j", 0.1918, 0.1147, 0.565], ["In", "2a", 0, 0, 0], ["Ga", "4h", 0, 0.3068, 0.5]], "relaxed_in": "r²SCAN", "starting_structure": "a calculated one from the Alexandria database"}, "values": {"unscreened_plasma_energy_of_free_electrons_eV": 2.26, "least_unscreened_plasma_energy_over_polarisations_eV": 1.87, "polarisation_of_plasmon_and_onset": "in the direction in which the crystal conducts best", "lowest_plasmon_eV": 10.16, "interband_onset_eV": null, "reflectance_percent": {"450 nm": 66, "550 nm": 66, "633 nm": 64, "650 nm": 63}, "permittivity_at_633_nm": {"ε1": -7.9, "ε2": 26}, "interband_ε2": {"0.5 eV": 78, "0.75 eV": 61, "1 eV": 48, "1.25 eV": 39, "1.5 eV": 34, "2 eV": 25, "3 eV": 9.3, "5 eV": 4.6}, "plasmonic_quality_−ε1/ε2_at_633_nm": 0.31, "colour_CIELAB": {"L*": 85, "a*": -1, "b*": 0, "C*": 1}, "sunlight_absorbed_by_an_opaque_piece_percent": 34, "daylight_through_a_10_nm_film_percent": 19, "width_of_hyperbolic_range_eV": 0.0, "absorption_of_a_small_sphere_in_water_um2_per_um3": {"400 to 700 nm": 15, "700 to 1350 nm": 4.0}, "mean_interband_ε2_from_800_to_2500_nm": 50}, "ground_state": {"method": "r²SCAN", "program": "dft", "energy_above_hull_meV_per_atom": 74, "magnetic_order": "none"}, "notes_on_the_results": {"notes": ["The free electrons' plasma energy is 2.26 eV (2.6 nearly perpendicular to the bc plane, 2.2 at 9° from c and 1.9 along b). The plasmon is given for light polarised in the direction in which the crystal conducts best. With the transitions between bands, the lowest plasmon lies at 10.16 eV, where that polarisation's ε₁ rises through zero and ε₂, with the free electrons' part, is 0.72.", "For light polarised in the direction in which the crystal conducts best, the ε₂ of the transitions between bands is already over 1 at 0.3 eV, the lowest energy that is looked at, so no onset is given. A clear window, in which it stays under 1 just above the plasmon, is looked for only where the plasmon lies under 5 eV.", "The absorption of a small sphere of it in water has no strong, clear peak between 0.5 and 5 eV, but rises to 110 μm² per μm³ by 5 eV. The sphere's plasmon needs ε₁ near −3.5 and a small ε₂.", "From 0.3 eV, the lowest energy that is looked at, to 1.30 eV, ε₁ is negative for one polarisation and positive for another. But to count as hyperbolic it has to be larger in size than ε₂ in both, and no such range is 0.05 eV wide. Within that stretch it comes nearest at 0.62 eV, where ε is −21 + 81i at 39° from a and 17 + 63i at 17° from c."]}, "run_times": {"this_property": ["r²SCAN single point with independent-particle optics (11 atoms, 200 k-points, 257 bands, k·p interpolation between the k-points): 2.6 min on 16 vCPUs (Intel Xeon)."]}}